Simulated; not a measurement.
{"formula": "LaFe2Al2B", "space_group": "P4/mmm", "property": "optical response and colour of a metal", "method": {"name": "r²SCAN", "program": "dft", "known_error": "In our tests on 21 metals, its reflectance near 633 nm missed the measured one by 4 percentage points in the median, but by 19 to 28 in copper, TiN and AuAl₂, and in an earlier test by 38 in VN."}, "notes": ["The spectrum is that of independent particles, without local fields or spin–orbit coupling. The free electrons' damping isn't calculated, but taken as 0.1 eV. The transitions between bands are smeared by 0.1 eV, and their lifetimes, which would smooth peaks and dips, are left out.", "A reflectance is a flat surface's at normal incidence, and the colour is that of its mirror reflection in daylight. They and ε are means over polarisations. The film is free-standing and has that mean ε, and the sunlight is AM1.5G. The sphere is far smaller than the wavelength, and a value for a range is a mean over photon energy.", "The lowest plasmon is taken as the first energy at which ε₁ rises through zero with an ε₂ under 2, or under 5 if that zero is sharp. The strongest peak of energy loss can lie far higher. Over 8 eV ε₁ often grazes zero, so the plasmon can be many eV wide, and another zero could have counted. Its energy hasn't been tested against measurement.", "The remaining notes are on the crystal's structure and ground state.", "r²SCAN puts the magnetic metals Cr, Fe and Co too low in energy beside many of their compounds, so one that has been made can seem unstable, most of all where that element is among its competing phases.", "r²SCAN can give a metal moments that are too large, or that the real one lacks, and can choose the wrong order."], "caution": "Some of these results are doubtful; see the notes after them.", "structure": {"cell": {"a": 4.063, "c": 5.776}, "sites": [["La", "1a", 0, 0, 0], ["Fe", "2e", 0, 0.5, 0.5], ["Al", "2h", 0.5, 0.5, 0.2507], ["B", "1b", 0, 0, 0.5]], "relaxed_in": "r²SCAN", "starting_structure": "a calculated one, made by putting other elements into a structure from the Materials Project or the Crystallography Open Database and relaxing it with the learned potential PET-OMat"}, "values": {"unscreened_plasma_energy_of_free_electrons_eV": 2.17, "polarisation_of_plasmon_and_onset": "across c", "lowest_plasmon_eV": 14.74, "interband_onset_eV": null, "reflectance_percent": {"450 nm": 44, "550 nm": 46, "633 nm": 45, "650 nm": 45}, "permittivity_at_633_nm": {"ε1": 2.9, "ε2": 14}, "interband_ε2": {"0.5 eV": 60, "0.75 eV": 42, "1 eV": 27, "1.25 eV": 20, "1.5 eV": 19, "2 eV": 14, "3 eV": 11, "5 eV": 8.6}, "colour_CIELAB": {"L*": 73, "a*": -1, "b*": 1, "C*": 1}, "sunlight_absorbed_by_an_opaque_piece_percent": 50, "daylight_through_a_10_nm_film_percent": 31, "width_of_hyperbolic_range_eV": null, "absorption_of_a_small_sphere_in_water_um2_per_um3": {"400 to 700 nm": 16, "700 to 1350 nm": 6.5}, "mean_interband_ε2_from_800_to_2500_nm": 31}, "ground_state": {"method": "r²SCAN", "program": "dft", "energy_above_hull_meV_per_atom": 111, "magnetic_order": "antiferromagnetic"}, "notes_on_the_results": {"notes": ["The free electrons' plasma energy is 2.17 eV (2.3 across c and 1.8 along c). The plasmon is given for light polarised across c, where the crystal conducts best. That polarisation's ε₁ first rises through zero at 0.48 eV, but with an ε₂ of 58 that is too damped to count as a plasmon. The lowest zero that is sharp, or has little loss, is the plasmon at 14.74 eV.", "For light polarised across c, the ε₂ of the transitions between bands is already over 1 at 0.3 eV, the lowest energy that is looked at, so no onset is given. A clear window, in which it stays under 1 just above the plasmon, is looked for only where the plasmon lies under 5 eV.", "At 633 nm, by axis, ε is 1.3 + 16i across c and 6.1 + 11i along c. Depending on the polarisation, the reflectance runs from 37 to 53%, a contrast of 16 points.", "The absorption of a small sphere of it in water has no strong, clear peak between 0.5 and 5 eV, but rises to 48 μm² per μm³ by 5 eV. The sphere's plasmon needs ε₁ near −3.5 and a small ε₂.", "From 0.3 eV, the lowest energy that is looked at, to 1.20 eV, ε₁ is negative for one polarisation and positive for another, and that is the widest of several such stretches. But to count as hyperbolic it has to be larger in size than ε₂ in both, and no such range is 0.05 eV wide. Within that stretch it comes nearest at 0.65 eV, where ε is 5.8 + 48i across c and −10 + 48i along c.", "These are the figures of the magnetic order that is given, and can change much with that order. The plasma energy and colour can be far off if the moments are false. Its magnetic order, with its orbitals, has less symmetry than the structure, and so adds to any difference between polarisations. Domains, or warmth, would average that part out. r²SCAN misplaces the f levels of La, so the transitions from or to them are unreliable.", "The order of its spins splits polarisations that the structure makes alike, so its contrast between polarisations and any hyperbolic range may owe something to that order, and aren't given as values.", "The remaining notes are on the crystal's structure and ground state.", "In its magnetic order, a distortion strains the crystal by up to 1.0%, which is averaged out in the structure that is given."]}, "run_times": {"this_property": ["r²SCAN single point with independent-particle optics (12 atoms, 432 k-points, 155 bands, k·p interpolation between the k-points, spin-polarised): 2.0 min on 16 vCPUs (AMD EPYC)."]}}